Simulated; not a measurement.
{"formula": "Pb2ZrTiO6", "space_group": "I4mm", "property": "barrier to an ion's migration", "of": {"ion": "Pb", "charge": 2, "mechanism": "interstitial", "path": "the easiest"}, "method": {"name": "r²SCAN in a supercell, on paths from nudged elastic bands in the learned potential PET-OMat", "program": "The DFT code, with UPET 0.3.1 and ASE 3.30 for the paths", "known_error": "For insulators' own interstitials we have compared only four barriers with measurements, and plain r²SCAN was 0.2 to 0.4 eV too low for F in three fluorites, and 0.06 for Ag in AgBr."}, "notes": ["The barrier is the least energy, above the lowest form of one isolated interstitial, at which the hops that were found join into an endless path. The energy to make the interstitial, its binding to other defects, and zero-point motion are left out.", "Each energy has its own size correction, for the strain between the defect and its periodic copies, which the potential finds in a cell of 320 atoms.", "Within one search, any second potential only recalculates the energies, with no atom moved, and its figures aren't given here.", "The search follows a limited number of forms and hops, and can miss a lower path.", "Fixed settings of the search for hops, unless a run says otherwise: BFGS relaxes the defect's forms to 0.015 eV/Å or for 150 steps, whichever comes first. A band starts with 5 to 9 images between its ends, and has springs of 1 eV/Å² and the improved tangent. FIRE moves it to 0.3 eV/Å or for 25 steps, and then, with its top image climbing and looser limits for the others, to 0.04 eV/Å or for 80 steps. A band that passes a resting place is split there. A top image that hasn't settled is then moved on its own, by BFGS. A hop is given up if its ends relax to other places, if over 0.12 eV/Å is left on its top image, or if an atom jumps over 2.2 Å between images. In a larger cell BFGS relaxes each form and saddle to 0.01 eV/Å or for 110 steps, with a saddle kept from moving along its band. Any band still running 120 minutes into the search is stopped, and so is any relaxation at 180 minutes.", "Fixed settings of DFT's correction of a hop: it takes up to 10 quasi-Newton steps, which start from the potential's force constants and move no atom over 0.2 Å. They end once the next is predicted to change the energy by under 0.02 eV, or 0.06 after the last that is allowed, and that change is added. A saddle whose first forces reach 0.15 eV/Å (rms) is also tested by a step off it, if any step is left.", "The values leave out spin–orbit coupling.", "The remaining notes are on the crystal's structure and ground state.", "The gap in r²SCAN is typically 20 to 30% too narrow, by our tests."], "caution": "The crystal's structure or ground state is in some doubt; see the notes after the results.", "values": {"barrier_eV": 0.02, "path_crosses_the_crystal": "along ⟨110⟩, or along a like direction in a separate row", "hops_calculated_in_DFT": [{"between": "form A and form A", "atoms_move_by_Å": [1.86, 1.86], "saddle_above_the_lowest_form_eV": 0.02}], "size_correction_in_the_barrier_eV": -0.04, "by_the_learned_potential_alone": {"barrier_eV": 0.02, "energies_along_the_limiting_hop_without_size_correction_eV": [0.0, 0.02, 0.05, 0.06, 0.05, 0.03, 0.01], "limiting_hop_bows_by_Å": 0.1}}, "structure": {"cell": {"a": 5.679, "c": 8.428}, "sites": [["Pb", "4b", 0, 0.5, 0], ["Zr", "2a", 0, 0, 0.2235], ["Ti", "2a", 0, 0, 0.7208], ["O", "2a", 0, 0, 0.4527], ["O", "2a", 0, 0, 0.9351], ["O", "8c", 0.2427, 0.2427, 0.6829]], "relaxed_in": "r²SCAN", "starting_structure": "an ordered model of a disordered alloy, made by putting other elements into a structure from the Materials Project or the Crystallography Open Database and relaxing it with the learned potential PET-OMat"}, "ground_state": {"method": "r²SCAN", "program": "dft", "energy_above_hull_meV_per_atom": 31, "magnetic_order": "none"}, "notes_on_the_results": {"notes": ["The supercell has 80 atoms and repeats every 11.4 Å, with the crystal's lattice held. The interstitial is made by adding Pb²⁺, against a uniform background charge, so no polaron goes with it. PET-MAD was tried first, but didn't reach the saddle of a hop that might decide the barrier.", "The potential's own values, the hops' lengths and the size corrections come from structures that the learned potential PET-OMat relaxed and DFT didn't. The potential was trained on PBE, and has no notion of charge.", "As the potential relaxes it, without DFT, the interstitial can rest in several forms. Form A is at (0.26, 0.30, 0.97), with 4 O at 2.29 to 2.48 Å and 2 Ti at 2.99 to 3.20 Å. Form B, which is 0.59 eV higher, is a pair of Pb atoms 2.74 Å apart, in place of one on a site of Pb.", "The limiting hop is nearly flat, with its middle a little below its ends, so the barrier is the interstitial's own energy at those, above the lowest point of the path.", "Where the potential has the limiting hop's saddle, the Pb that moves farthest has 4 O at 2.28 to 2.45 Å, 1 more O at 2.88 Å and 2 Zr at 3.04 to 3.18 Å (of the other atoms the nearest is Pb, at 2.73 Å). If its nearest O at the saddle had stayed where they are in the perfect crystal, they would be 2.00 to 2.41 Å away.", "On the potential's interstitial and saddle, r²SCAN found forces of 0.17 eV/Å (rms). Relaxing them in r²SCAN moved atoms by up to 0.10 Å. That took 1 step for the interstitial and 1 step for the saddle.", "Joining hops into one network in all three directions takes 1.05 eV without a size correction, by a calculation that rests partly on structures which only the potential relaxed.", "The remaining notes are on the crystal's structure and ground state.", "Another structure of this formula, one from the Materials Project in space group P4mm, lies 10 meV per atom below the crystal."]}, "run_times": {"this_property": ["The learned potential PET-MAD, relaxations and nudged elastic bands for an interstitial's hops (81 atoms, at least 23 paths, minima and saddles relaxed again with 321 atoms): 59 min on 16 vCPUs (Intel Xeon).", "The learned potential PET-OMat, relaxations and nudged elastic bands for an interstitial's hops (81 atoms, at least 7 paths, minima and saddles relaxed again with 321 atoms): 10 min on 16 vCPUs (Intel Xeon).", "The learned potential PET-OMat, finite-difference Hessian to precondition DFT's steps, 2 runs (81 atoms): 36 to 37 s each on 4 vCPUs (Intel Xeon).", "r²SCAN single point, 5 runs (81 atoms, 1 k-point, charged cell): 21 to 53 s each on 4 vCPUs, summing to 2.4 min.", "Together these used 19 vCPU-hours."]}}